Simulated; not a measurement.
{"fragment": "RuH(PF2)2(PF3)", "formula": "RuP3HF7", "face": "Ru(0001)", "about": "Part of a network of reactions for the thermal atomic layer deposition of Ru on itself. The slab was cut from the crystal at rev-vdW-DF2's lattice (a = 2.711, c = 4.276 Å), and is 6.4 Å thick, with its lowest 50% of atoms held. In rev-vdW-DF2's tests of this slab with Cl, CO and an adatom, a finer k-mesh than the energies' moved an energy of adsorption by up to 0.01 eV (0.5%), a wider cell (where the site was the same) by 0.01 eV (0.6%), and more held layers by 0.07 eV (3.3%), where the percentages are of those energies' mean size.", "method": "Plane-wave PAW DFT. rev-vdW-DF2 made the structures and vibrations, from starts that learned potentials proposed, and r²SCAN+rVV10, optB88-vdW and RPBE are single points on those structures. optB88-vdW is close kin to rev-vdW-DF2, so their agreement shows little, and RPBE has no dispersion, so it binds large fragments too weakly. A star marks what is adsorbed. Each fragment is alone in its cell on a clean face, where a film that grows is crowded and rough. Energies are electronic, with no zero-point energy unless they say so. The slab is Ru100, with its lowest 50 atoms held, in a cell of 1.59 nm² by 25 Å, with a dipole correction. Its k-mesh is 2×2 shifted for structures and 3×3 shifted for energies, which are extrapolated from a Gaussian smearing of 0.2 eV. Each energy had a search for lower electronic states. rev-vdW-DF2's also tested for a magnet, and the other methods have spin only where it found one. Free molecules and solids were relaxed in rev-vdW-DF2 too, in cells and meshes of their own, and each method has one cutoff for them and the slab. Atoms count as bonded within 1.22 times the sum of their covalent radii plus 0.1 Å, and hollows of different stacking aren't told apart. Wavenumbers are with the slab held still, so by the reduced mass the stretch of a bond to one of its atoms is too low, by up to about half where that atom is much the lighter.", "search": "The learned potential PET-MAD relaxed 112 starts, which were made by docking it at random sites. It then tried 96 changes to the lowest. Another learned potential relaxed 144 more starts. DFT relaxed 4 of the proposed structures.", "known_errors": ["Against 9 binding energies of H, O and small molecules on Ru, Rh and Ir, derived from measurements, the mean absolute error was 0.33 eV (29% of the mean size) in rev-vdW-DF2, 0.49 (43%) in r²SCAN+rVV10, 0.33 (29%) in optB88-vdW and 0.29 (25%) in RPBE. In rev-vdW-DF2, all of them were too strong. RPBE's error is mostly that of NH₃ and two alkanes, which it binds too weakly or not at all. In rev-vdW-DF2, 7 differences between them of over 0.2 eV (0.61 on average) were 25% off, and 100% had the right sign. So rev-vdW-DF2 missed our pass mark (0.2 eV and 25%, with differences under 50% off and 85% right in sign). Trends between faces are barely tested. No measured case had a halogen, a precursor or a large ligand, or was on Mo or a compound.", "In all 26 whole reactions that were checked against tabulated enthalpies (of metal halides, carbonyls and RuO₄), all four methods put the way from the gaseous precursor to the film too far uphill, by a mean 1.6 to 1.9 eV a molecule (47% to 57% of the mean size). Their spread doesn't show this error, and how it's shared among the steps is unknown.", "A random 75 early fragments were searched again, about three times as hard and from another seed. In rev-vdW-DF2 that found a state over 0.1 eV lower (3% of a mean formation energy) in 6 of them, by at most 0.8 eV. The larger ones among them had had about 50 to 65 starts on PET-MAD, where later ones have 112."], "first_starts_that_became_something_else_on_PET-MAD": {"Ru(PF2)2(PF3)* + H*": 13, "RuH(PF2)3* + F*": 7, "RuH(PF2)3F*": 7, "RuH(PF2)(PF)F(PF3)*": 6, "others": 21}, "formation_energy_eV": {"reaction": "Ru(solid) + 7 HF(g) + 3 PH3(g) → RuH(PF2)2(PF3)* + 7.5 H2(g)", "rev-vdW-DF2": -8.17, "r²SCAN+rVV10": -9.15, "optB88-vdW": -8.37, "RPBE": -5.6, "range": "3.55 eV, 45% of their mean size (0.98 eV without RPBE)", "signs": "agree"}, "in_rev-vdW-DF2": {"bonded": "Ru to 3 Ru; P to 3 Ru (×2); H to 1 Ru", "bonds_to_the_slab_Å": {"Ru1–Ru(s)": [2.59, 2.62, 2.8], "P7–Ru(s)": [2.32, 2.89, 2.92], "P10–Ru(s)": [2.32, 2.82, 2.86], "H12–Ru(s)": [1.86]}, "own_bonds_Å": {"Ru1–P3": 2.21, "F2–P3": 1.58, "P3–F4": 1.58, "P3–F5": 1.57, "Ru1–P7": 2.28, "F6–P7": 1.62, "P7–F8": 1.61, "Ru1–P10": 2.28, "F9–P10": 1.61, "P10–F11": 1.62, "Ru1–H12": 1.96}, "bader_charge_e": -0.47, "bader_charges_e": {"Ru1": 0.02, "F2": -0.79, "P3": 2.4, "F4": -0.79, "F5": -0.79, "F6": -0.8, "P7": 1.45, "F8": -0.8, "F9": -0.8, "P10": 1.46, "F11": -0.8}, "work_function_eV": {"clean": 5.29, "with_it": 5.81}, "d_band_centre_of_the_bonded_atoms_when_clean_eV": -1.46, "largest_move_of_a_slab_atom_Å": 0.08, "wavenumbers_cm-1": "20 31 38 44 46 78 79 118 155 156 165 167 175 180 183 184 245 253 279 349 352 356 377 382 391 447 490 707 720 726 729 744 830 838 849 1077", "poses_and_their_eV_above_it_on_the_structures_mesh": [["Ru to 3 Ru; P to 3 Ru (×2); H to 1 Ru", 0.0], ["Ru to 3 Ru; P to 3 Ru (×2); H to 1 Ru", 0.09], ["Ru to 3 Ru; P to 1 Ru; P to 2 Ru; H to 1 Ru", 0.29], ["Ru to 3 Ru; P to 1 Ru (×2); H to 1 Ru", 0.38]], "structure_Å": "Ru1 0.00 0.00 2.10; F2 -0.33 1.56 4.95; P3 -0.25 0.13 4.30; F4 -1.54 -0.49 4.95; F5 0.82 -0.50 5.26; F6 2.16 2.22 3.11; P7 2.09 0.92 2.16; F8 3.14 0.06 3.04; F9 1.49 -2.74 3.01; P10 0.23 -2.26 2.12; F11 -0.88 -2.95 3.08; H12 -1.84 0.03 1.42; Ru(s) 1.61 -0.98 0.03; Ru(s) 0.23 1.46 -0.02; Ru(s) -1.21 -0.99 0.01; Ru(s) 2.94 1.38 0.05; Ru(s) 0.23 -3.31 0.05"}, "run_times": ["a search for a fragment's poses with the learned potential PET-MAD (112 atoms): 1,100 s on 16 vCPUs (AMD EPYC).", "relaxations with a learned potential, and not DFT (112 atoms): 35 s on one shared H100.", "rev-vdW-DF2 relaxation of a slab, 5 runs (100 to 112 atoms): 82 to 1,304 s each on 16 vCPUs (AMD EPYC, Intel Xeon).", "rev-vdW-DF2 single point on a slab, with a search for lower electronic states, 3 runs (100 to 112 atoms): 47 to 3,550 s each on 16 vCPUs (AMD EPYC, Intel Xeon).", "r²SCAN+rVV10 single point on a slab, with a search for lower electronic states, 2 runs (100 to 112 atoms): 266 to 362 s each on 16 vCPUs (AMD EPYC).", "optB88-vdW single point on a slab, with a search for lower electronic states, 2 runs (100 to 112 atoms): 78 to 393 s each on 16 vCPUs (AMD EPYC, Intel Xeon).", "RPBE single point on a slab, with a search for lower electronic states, 2 runs (100 to 112 atoms): 54 to 92 s each on 16 vCPUs (AMD EPYC).", "rev-vdW-DF2 force constants of an adsorbate by finite differences in the DFT code, 2 runs (112 atoms): 1,119 to 1,638 s each on 16 vCPUs (AMD EPYC, Intel Xeon)."]}